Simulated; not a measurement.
{"formula": "Ta4AlC3", "space_group": "P6_3/mmc", "property": "a calculation that gave no result", "of": "the optical frequencies, with the atoms that move in each", "method": {"name": "lattice dynamics at Γ, starting from the crystal as relaxed in SCAN", "program": "VASP 6.6.1", "in_general": "The harmonic frequencies at the zone centre of the primitive cell are calculated in the ground state's own method and magnetic order, for a metal or an insulator. They leave out the longitudinal shift, anharmonicity and the rest of the zone, so they can't show that a crystal is stable. Against 15 or more crystals' measurements, r²SCAN's and HSE06's highest frequency was typically 2 or 3% off, more if soft. Our DFT code gives the force constants, or VASP the forces on displaced atoms, from which our own scripts take them. The scripts impose the crystal's symmetry and the acoustic sum rule, and find the modes.", "caveats": ["Two forms have this group. This is α, of the Ti₄AlN₃ type, and β is calculated apart."]}, "notes": ["Its times may leave out other runs that it had begun."], "structure": {"cell": {"a": 3.11, "c": 24.072}, "sites": [["Ta", "4e", 0, 0, 0.1573], ["Ta", "4f", "1/3", "2/3", 0.0553], ["Al", "2c", "1/3", "2/3", 0.25], ["C", "2a", 0, 0, 0], ["C", "4f", "1/3", "2/3", 0.608]], "relaxed_in": "SCAN", "starting_structure": "a measured one from the Crystallography Open Database"}, "notes_on_the_results": {"notes": ["The electrons did not reach self-consistency in VASP."]}, "run_times": {"this_calculation": ["VASP, SCAN forces in one displaced cell for Γ phonons, with its SCF unconverged (16 atoms, 512 k-points): 32 min on 16 vCPUs (AMD EPYC)."]}}